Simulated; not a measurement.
{"property": "core-level binding energies and their shifts (XPS)", "surface": "hydroxylated rutile SnO₂(110), with 4.7 terminal OH and 4.7 bridging OH per nm²", "species": "What this step leaves on the surface.", "step": "Later ligand exchange, on hydroxylated rutile SnO₂(110), with 4.7 terminal OH and 4.7 bridging OH per nm²: first Sn(NMe₂)₄ binds at O–H and loses NMe₂ as HNMe₂; and in this step the grafted group loses NMe₂ as HNMe₂ to another O–H", "equation": "O–H* + O–Sn(NMe₂)₃* → (O)₂Sn(NMe₂)₂* + HNMe₂", "notation": "A star marks what is bound to the surface. The atoms before a grafted atom count the surface's hydrogens that its ligands have taken, and it may be bonded to more. NMe₂ is dimethylamido.", "molecules": ["Sn(NMe₂)₄, tetrakis(dimethylamido)tin (TDMASn)", "HNMe₂, dimethylamine"], "structure_from": "r²SCAN+rVV10 in our DFT code relaxed it, after a search with a learned potential. Nothing here shows that the step occurs, and the product may have lower forms.", "series": ["Core levels after a step on several surfaces: first Sn(NMe₂)₄ binds at X–H and loses NMe₂ as HNMe₂; and in this step the grafted group loses NMe₂ as HNMe₂ to another X–H, changing the surface", "Core levels after a step on hydroxylated rutile SnO₂(110), with 4.7 terminal OH and 4.7 bridging OH per nm²: first SnL₄ binds at O–H and loses L as HL; and in this step the grafted group loses L as HL to another O–H, changing the ligand L", "Core levels after a step on hydroxylated rutile SnO₂(110), with 4.7 terminal OH and 4.7 bridging OH per nm²: first a precursor of Sn binds at O–H and loses NMe₂ as HNMe₂; and in this step the grafted group loses NMe₂ as HNMe₂ to another O–H, changing the rest of the precursor", "Core levels after a step on hydroxylated rutile SnO₂(110), with 4.7 terminal OH and 4.7 bridging OH per nm²: Sn(NMe₂)₄ loses one NMe₂ after another, the first as it arrives from the gas, changing the number of ligands already lost"], "slab": "The slab was cut from the bulk crystal, with 4 trilayers, of which the lowest 2 are held. Water was split on it, at places that were sought with the learned potential PET-MAD and ranked in r²SCAN+rVV10. Its back has the same ending, which is held too. Here its cell has 108 O, 49 Sn, 34 H, 4 C and 2 N in all, on 1.29 nm², which makes 0.78 of the added species per nm². Binding on this face changes with the number of layers. On the bare slab, split water is bound about 0.1 eV (6%) more weakly than with five or six.", "definition": "A binding energy is the energy that takes one electron out of that atom's core shell, with the other electrons relaxed and the nuclei held, as in the main line of an X-ray photoelectron spectrum (XPS). It counts from the clean face's vacuum level, with the substrate's own lines held where they are on the clean face, as spectra are aligned in practice. A measured spectrum counts from the sample's Fermi level, and so lies several eV lower, so it's the distances between the lines here, the substrate's included, that compare with one. A shift is this line less the other, so that a positive one is a higher binding energy. Its initial-state part is the change in the depth of the shell's Kohn–Sham level without a hole, and its final-state part is the rest, which is negative where the hole is better screened. Satellites, multiplets and vibrations are left out.", "method": "Plane-wave PAW DFT in VASP 6.6.1, in r²SCAN, HSE06 and PBEsol, all on that one structure, with a cutoff of 450 eV, real-space projectors, Gaussian smearing of 0.05 eV, the Γ point, and the Coulomb kernel cut off across the vacuum. The PAW files are O, Sn_d, H, C and N_GW. Each energy is the difference of two self-consistent total energies, with and without the hole (ΔSCF). The hole is spherical and has no spin, and the rest of the core is frozen. The runs have no spin. The electron leaves the slab. Our own classical correction turns the thin slab, with a hole in every cell, into a thick solid with one hole. It treats the hole as a charge in a layered dielectric (after Komsa and Pasquarello, Phys. Rev. Lett. 110, 095505, 2013), whose permittivity is the slab's own answer to a field in r²SCAN. With a hole the bands' fillings are held, with few or no empty bands, so VASP's warnings of too few bands and of their order are expected. The energy is minimised until a step gains under 3 meV, or for at most 16 steps (twice, if those still gain over 30), in PBEsol from the ground state's orbitals, and then in each other functional from the last one's. That aims at the state which grows out of the ground state, though where the hole pulls an empty level down, electrons can drift into it. Charges are Bader's, from critic2, and count the hole's own. They're only a rough guide to a shift, since a hole makes its atom's basin swell, and the border between two atoms of one element moves easily. So a species' gain of Bader electrons overstates what the hole draws from the slab, most of all where its atom is bonded to the surface. A bond here is a distance within about 0.4 Å of the sum of two covalent radii.", "scale": "The calculation gives only differences, so each functional is made to match one measured line of each element, which no shift depends on: Sn 3d5/2 at 484.9 eV from the Fermi level in white tin (as given by the X-Ray Data Booklet), with HSE06 made to match r²SCAN on SnMe4 gas instead; N 1s at 405.52 eV in NH3 gas (as given by Jana and Herbert, 2023); C 1s at 290.84 eV in CH4 gas (as given by Wang and Chong, 2025); O 1s at 539.9 eV in H2O gas (as given by Ozaki et al., 2016). ", "known_errors": "Our lab check was on OH, water and small molecules on oxides, half of them on TiO₂. r²SCAN missed 14 measured shifts between two lines of one element in one sample by 0.30 eV on average, or 11% of their mean size (HSE06 by 0.31 eV and PBEsol by 0.29 eV), and by 1.1 at most, and had the right sign in 14 of the 14 of 0.2 eV or more. It missed 4 distances between lines of unlike elements by 0.34 eV on average, or 0.16% (HSE06 by 0.26 eV and PBEsol by 0.53 eV), and by 0.5 at most. That met our own marks. It had no case like this one, with such a species on this sort of substrate, so these values' errors may be larger. The scale of Sn is set in a metallic crystal, and carries over to other materials less well. On such scales r²SCAN's binding energies of gases were off from measurements by -0.1 to +0.1 eV for Sn, -1.2 to -0.3 eV for Ti, -1.1 to -0.3 eV for Cr, +0.3 to +0.4 eV for Fe and +0.2 to +0.9 eV for Co (at most 0.3%), and no other element was tested. A distance between such a line and another element's has that error too, and shifts between like compounds should be surer. On the molecules by which we chose the PAW files, r²SCAN's shifts differed on average from those of all-electron PySCF, whose whole core relaxes, by 0.03 eV for Sn (1%; 5 molecules; 0.17 eV in the final-state part alone), 0.04 eV for N (1%; 8 molecules; 0.02 eV in the final-state part alone), 0.05 eV for C (1%; 10 molecules; 0.03 eV in the final-state part alone) and 0.03 eV for O (2%; 8 molecules; 0.05 eV in the final-state part alone). In tests on a few insulators and semiconductors, a line moved by 0.03 eV on average and 0.16 at most with the holes twice as far apart, at the same coverage (21 holes, in PBEsol); by 0.03 eV on average and 0.10 at most with a thicker slab (9 holes, in PBEsol); by 0.01 eV on average and 0.08 at most with a finer k-mesh (15 holes, in PBEsol); by 0.03 eV on average and 0.13 at most with a cutoff of 600 eV and exact projectors (9 holes, in r²SCAN). Between our thin slabs of one compound, the distance of the substrate's own lines from each other varies by up to about 0.4 eV (0.7 in SrTiO₃). No shift of a surface species from a free molecule was checked against measurements, and such a one also has the error of the face's vacuum level. The lines are for this coverage, and include the field of the species in the other cells. In three PBEsol tests outside metals, a quarter of the coverage moved a line by 0.14 to 0.37 eV, or 14 to 27% of the species' change to the vacuum level. A line also depends on its structure: bonds 0.02 Å shorter moved one molecule's Hf 4f by 0.22 eV.", "doubts_on_the_structure": ["Each line's atom is described by its bonds in the structure that was used."], "substrate": {"about": "Its own lines are of a hole on one atom near the clean slab's middle, which is only 7 Å under its outermost atoms, moved by their initial-state shifts to the mean of that element's atoms there.", "binding_energy_eV": {"Sn 3d5/2": {"r²SCAN": 492.1, "HSE06": 492.29, "PBEsol": 491.76}, "O 1s": {"r²SCAN": 536.0, "HSE06": 536.03, "PBEsol": 535.94}}, "electronic_permittivity_in_the_slab's_middle_in_r²SCAN": 3.9, "change_of_the_vacuum_level_from_the_clean_face's_in_r²SCAN_eV": -0.83}, "lines": [{"line": "Sn 3d5/2", "atom": "Sn1", "which_is": "Sn in C4H12N2Sn, bonded to 2 N, and to 2 O of the surface", "atoms_like_it_with_itself": 1, "bond_lengths_ang": {"N": [2.01, 2.09], "surface O": [1.93, 2.02]}, "height_over_the_clean_face's_outermost_heavy_atom_ang": 0.8, "binding_energy_eV": {"r²SCAN": 492.26, "HSE06": 492.43, "PBEsol": 491.98}, "shifts": [{"from": "the substrate's own line", "eV": {"r²SCAN": 0.16, "HSE06": 0.15, "PBEsol": 0.22}, "initial-state_part_in_r²SCAN_eV": 0.09, "final-state_part_in_r²SCAN_eV": 0.07}, {"from": "free Sn(NMe2)4's Sn bonded to 4 N", "eV": {"r²SCAN": 0.79, "HSE06": 0.85, "PBEsol": 0.65}, "initial-state_part_in_r²SCAN_eV": 1.62, "final-state_part_in_r²SCAN_eV": -0.83}], "in_r²SCAN": {"bader_charge_without_and_with_the_hole_e": [2.21, 2.44], "species'_gain_of_bader_electrons_with_the_hole": 0.36, "correction_for_the_hole's_images_already_included_eV": 3.27}}, {"line": "N 1s", "atom": "N2", "which_is": "N in C4H12N2Sn, bonded to 2 C and Sn", "atoms_like_it_with_itself": 1, "bond_lengths_ang": {"C": [1.45, 1.45], "Sn": [2.01]}, "height_over_the_clean_face's_outermost_heavy_atom_ang": 1.9, "binding_energy_eV": {"r²SCAN": 403.68, "HSE06": 403.76, "PBEsol": 403.76}, "shifts": [{"from": "free Sn(NMe2)4's N bonded to 2 C and Sn", "eV": {"r²SCAN": 0.3, "HSE06": 0.31, "PBEsol": 0.21}, "initial-state_part_in_r²SCAN_eV": 1.18, "final-state_part_in_r²SCAN_eV": -0.88}], "in_r²SCAN": {"bader_charge_without_and_with_the_hole_e": [-1.3, -1.19], "species'_gain_of_bader_electrons_with_the_hole": 0.2, "correction_for_the_hole's_images_already_included_eV": 3.43}}, {"line": "N 1s", "atom": "N3", "which_is": "N in C4H12N2Sn, bonded to 2 C and Sn", "atoms_like_it_with_itself": 1, "bond_lengths_ang": {"C": [1.47, 1.47], "Sn": [2.09]}, "hydrogen_bonds": ["accepted from O, 1.57 Å from the H"], "height_over_the_clean_face's_outermost_heavy_atom_ang": 1.5, "binding_energy_eV": {"r²SCAN": 404.17, "HSE06": 404.32, "PBEsol": 404.24}, "shifts": [{"from": "free Sn(NMe2)4's N bonded to 2 C and Sn", "eV": {"r²SCAN": 0.79, "HSE06": 0.88, "PBEsol": 0.69}, "initial-state_part_in_r²SCAN_eV": 1.92, "final-state_part_in_r²SCAN_eV": -1.13}], "in_r²SCAN": {"bader_charge_without_and_with_the_hole_e": [-1.2, -1.17], "species'_gain_of_bader_electrons_with_the_hole": 0.27, "correction_for_the_hole's_images_already_included_eV": 3.36}}, {"line": "C 1s", "atom": "C4", "which_is": "C in C4H12N2Sn, bonded to 3 H and N", "atoms_like_it_with_itself": 4, "bond_lengths_ang": {"H": [1.09, 1.1, 1.1], "N": [1.45]}, "height_over_the_clean_face's_outermost_heavy_atom_ang": 2.9, "binding_energy_eV": {"r²SCAN": 291.24, "HSE06": 291.29, "PBEsol": 291.13}, "shifts": [{"from": "free Sn(NMe2)4's C bonded to 3 H and N", "eV": {"r²SCAN": 0.27, "HSE06": 0.31, "PBEsol": 0.19}, "initial-state_part_in_r²SCAN_eV": 1.03, "final-state_part_in_r²SCAN_eV": -0.76}], "in_r²SCAN": {"bader_charge_without_and_with_the_hole_e": [0.4, -0.74], "species'_gain_of_bader_electrons_with_the_hole": 0.14, "range_of_the_like_atoms'_initial-state_shifts_from_this_one_eV": [-0.1, 0.2], "correction_for_the_hole's_images_already_included_eV": 3.54}}, {"line": "O 1s", "atom": "O5", "which_is": "surface O bonded to 2 Sn, and to Sn of the species", "atoms_like_it_with_itself": 1, "bond_lengths_ang": {"Sn": [2.1, 2.1], "species Sn": [2.02]}, "height_over_the_clean_face's_outermost_heavy_atom_ang": -0.7, "binding_energy_eV": {"r²SCAN": 536.52, "HSE06": 536.55, "PBEsol": 536.46}, "shifts": [{"from": "the substrate's own line", "eV": {"r²SCAN": 0.51, "HSE06": 0.51, "PBEsol": 0.52}, "initial-state_part_in_r²SCAN_eV": 0.45, "final-state_part_in_r²SCAN_eV": 0.06}], "in_r²SCAN": {"bader_charge_without_and_with_the_hole_e": [-1.29, -0.8], "correction_for_the_hole's_images_already_included_eV": 3.1}}, {"line": "O 1s", "atom": "O6", "which_is": "surface O bonded to Sn, and to Sn of the species", "atoms_like_it_with_itself": 1, "bond_lengths_ang": {"Sn": [2.02], "species Sn": [1.93]}, "height_over_the_clean_face's_outermost_heavy_atom_ang": 0.1, "binding_energy_eV": {"r²SCAN": 535.55, "HSE06": 535.58, "PBEsol": 535.56}, "shifts": [{"from": "the substrate's own line", "eV": {"r²SCAN": -0.46, "HSE06": -0.45, "PBEsol": -0.38}, "initial-state_part_in_r²SCAN_eV": -0.55, "final-state_part_in_r²SCAN_eV": 0.09}], "in_r²SCAN": {"bader_charge_without_and_with_the_hole_e": [-1.2, -0.74], "correction_for_the_hole's_images_already_included_eV": 3.17}}], "agreement_of_the_functionals": {"shifts_whose_sign_they_agree_on": 7, "shifts_whose_sign_they_disagree_on": 0, "their_mean_span": "0.11 eV, or 23% of the shifts' mean size"}, "clean_face's_top_atoms'_binding_energies_in_r²SCAN_eV": ["O bonded to H and Sn, 0.0 Å deep: 536.67", "Sn bonded to 6 O, 2.0 Å deep: 492.19", "O bonded to H and 2 Sn, 0.7 Å deep: 537.29", "O bonded to 3 Sn, 1.8 Å deep: 536.32", "O bonded to 3 Sn, 2.2 Å deep: 536.01", "O bonded to 3 Sn, 3.3 Å deep: 536.24"], "structure": {"about": "In Å, with z along the outward normal. The atoms with lines are numbered, and the rest of the species and the slab's nearest atoms follow.", "cell_ang": [[11.709, 0.0, 0.0], [4.018, 10.997, 0.0], [0.0, 0.0, 29.0]], "atoms": ["Sn1 0.00 0.00 0.00", "N2 1.07 1.28 1.12", "N3 -1.92 -0.44 0.68", "C4 2.09 0.81 2.03", "O5 -0.60 1.21 -1.50", "O6 1.27 -1.25 -0.72", "C 0.56 2.60 1.44", "H 1.75 0.79 3.07", "H 2.97 1.47 1.98", "H 2.42 -0.20 1.76", "H -0.21 2.91 0.72", "H 1.37 3.34 1.38", "H 0.13 2.65 2.45", "C -1.98 -1.48 1.72", "C -2.58 0.80 1.14", "H -3.02 -1.76 1.88", "H -1.44 -2.36 1.38", "H -1.57 -1.12 2.67", "H -3.64 0.58 1.33", "H -2.54 1.56 0.36", "H -2.14 1.19 2.06", "H -2.75 -0.74 -0.62", "Sn 1.31 -1.48 -2.73", "Sn -1.95 0.38 -2.89", "Sn 0.68 2.20 -2.84", "O -1.46 -3.16 -0.75", "H 3.22 0.13 -0.40", "H -2.20 -3.73 -0.47", "O -3.22 -0.54 -1.54", "H 8.25 3.83 -0.45", "O -0.68 1.37 -4.14", "H 2.59 2.26 -1.04", "O -0.75 -1.29 -2.84", "O 3.39 -1.63 -2.65", "O 1.84 0.52 -2.95", "O -3.11 2.06 -2.69", "O -0.48 3.88 -2.64", "O 2.08 2.99 -1.48", "O 3.73 0.83 -0.82", "H 10.97 5.64 -0.40", "O 0.76 -3.47 -2.69", "O 8.88 4.47 -0.82", "H 5.71 1.98 -0.43", "O 6.29 2.65 -0.82"]}, "run_times": ["the ground state of a slab in VASP, in PBEsol and then r²SCAN and then HSE06, with its answer to a field (197 atoms): 5,993 s on 16 vCPUs (Intel Xeon).", "a core hole of a slab in VASP, in PBEsol and then r²SCAN and then HSE06, 6 runs (197 atoms): 3,148 to 3,905 s each on 16 vCPUs (AMD EPYC, Intel Xeon)."]}